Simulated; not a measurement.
{"formula": "K3Na(SeO4)2", "space_group": "C2/c", "property": "infrared spectrum", "method": {"name": "r²SCAN, from the harmonic vibrations at Γ and the Born charges", "program": "dft", "known_error": "In our tests of r²SCAN on 200 measured infrared and Raman lines of 41 crystals, half of the frequencies were within 1.6% and nine in ten within 7%, soft ones worst, but no intensity was compared with a measurement."}, "notes": ["By symmetry, the optical modes are 19Ag + 20Bg, seen in Raman spectra alone; and 21Au + 21Bu, seen in infrared spectra alone.", "Only a few kinds of bond are examined in naming a mode's motion, so it may also stretch others.", "The lines are at their harmonic, transverse frequencies. Stability away from Γ wasn't calculated. Intensities are areas, averaged over directions and for a mole of the formula as it's written. A relative one has the largest as 100, and is null where symmetry forbids the line. Brackets give the direction of the field that is absorbed. Only the main shares of the kinetic energy are given.", "The remaining notes are on the crystal's structure and ground state.", "The gap in r²SCAN is typically 20 to 30% too narrow, by our tests."], "values": {"infrared_active_lines": 42, "strongest_line_cm-1": 912, "its_intensity_km_per_mol": 679, "total_intensity_km_per_mol": 4183, "highest_polar_longitudinal_frequency_cm-1": 952, "lines": [{"frequency_cm-1": 31, "symmetry": "Bg", "relative_intensity": null, "raman_active": true, "kinetic_energy": "O 56%, K 31%"}, {"frequency_cm-1": 35, "symmetry": "Ag", "relative_intensity": null, "raman_active": true, "kinetic_energy": "O 46%, K 32%, Se 22%"}, {"frequency_cm-1": 42, "symmetry": "Au (∥ b)", "relative_intensity": 0, "raman_active": false, "kinetic_energy": "Se 37%, O 34%, K 22%", "motion": "shifts SeO₄ groups"}, {"frequency_cm-1": 47, "symmetry": "Bu (⊥ b)", "relative_intensity": 0, "raman_active": false, "kinetic_energy": "Se 36%, O 31%, K 26%", "motion": "shifts SeO₄ groups"}, {"frequency_cm-1": 60, "symmetry": "Bg", "relative_intensity": null, "raman_active": true, "kinetic_energy": "O 63%, Se 29%", "motion": "shifts SeO₄ groups"}, {"frequency_cm-1": 60, "symmetry": "Ag", "relative_intensity": null, "raman_active": true, "kinetic_energy": "O 48%, Se 35%, K 17%", "motion": "shifts SeO₄ groups"}, {"frequency_cm-1": 62, "symmetry": "Bu (⊥ b)", "relative_intensity": 4, "raman_active": false, "kinetic_energy": "O 74%, K 25%", "motion": "turns SeO₄ groups"}, {"frequency_cm-1": 64, "symmetry": "Ag", "relative_intensity": null, "raman_active": true, "kinetic_energy": "O 59%, Se 25%, K 16%"}, {"frequency_cm-1": 71, "symmetry": "Bg", "relative_intensity": null, "raman_active": true, "kinetic_energy": "O 41%, Se 34%, K 24%", "motion": "shifts SeO₄ groups"}, {"frequency_cm-1": 88, "symmetry": "Au (∥ b)", "relative_intensity": 2, "raman_active": false, "kinetic_energy": "O 49%, Se 31%"}, {"frequency_cm-1": 91, "symmetry": "Bg", "relative_intensity": null, "raman_active": true, "kinetic_energy": "K 70%, O 24%"}, {"frequency_cm-1": 92, "symmetry": "Bu (⊥ b)", "relative_intensity": 5, "raman_active": false, "kinetic_energy": "K 68%, O 28%"}, {"frequency_cm-1": 93, "symmetry": "Ag", "relative_intensity": null, "raman_active": true, "kinetic_energy": "O 94%", "motion": "turns SeO₄ groups"}, {"frequency_cm-1": 96, "symmetry": "Au (∥ b)", "relative_intensity": 1, "raman_active": false, "kinetic_energy": "O 78%", "motion": "turns SeO₄ groups"}, {"frequency_cm-1": 98, "symmetry": "Bg", "relative_intensity": null, "raman_active": true, "kinetic_energy": "K 38%, Se 31%, O 31%", "motion": "shifts SeO₄ groups"}, {"frequency_cm-1": 100, "symmetry": "Bg", "relative_intensity": null, "raman_active": true, "kinetic_energy": "O 90%", "motion": "turns SeO₄ groups"}, {"frequency_cm-1": 102, "symmetry": "Au (∥ b)", "relative_intensity": 0, "raman_active": false, "kinetic_energy": "O 86%", "motion": "turns SeO₄ groups"}, {"frequency_cm-1": 106, "symmetry": "Ag", "relative_intensity": null, "raman_active": true, "kinetic_energy": "O 77%", "motion": "turns SeO₄ groups"}, {"frequency_cm-1": 109, "symmetry": "Bu (⊥ b)", "relative_intensity": 0, "raman_active": false, "kinetic_energy": "O 94%", "motion": "turns SeO₄ groups"}, {"frequency_cm-1": 111, "symmetry": "Ag", "relative_intensity": null, "raman_active": true, "kinetic_energy": "O 41%, K 32%, Se 27%"}, {"frequency_cm-1": 111, "symmetry": "Bu (⊥ b)", "relative_intensity": 1, "raman_active": false, "kinetic_energy": "K 53%, O 39%"}, {"frequency_cm-1": 112, "symmetry": "Au (∥ b)", "relative_intensity": 0, "raman_active": false, "kinetic_energy": "O 63%, K 34%", "motion": "turns SeO₄ groups"}, {"frequency_cm-1": 122, "symmetry": "Au (∥ b)", "relative_intensity": 1, "raman_active": false, "kinetic_energy": "K 61%, O 34%"}, {"frequency_cm-1": 125, "symmetry": "Bg", "relative_intensity": null, "raman_active": true, "kinetic_energy": "O 53%, K 42%"}, {"frequency_cm-1": 126, "symmetry": "Ag", "relative_intensity": null, "raman_active": true, "kinetic_energy": "K 76%"}, {"frequency_cm-1": 129, "symmetry": "Bu (⊥ b)", "relative_intensity": 19, "raman_active": false, "kinetic_energy": "K 73%, O 15%"}, {"frequency_cm-1": 130, "symmetry": "Au (∥ b)", "relative_intensity": 0, "raman_active": false, "kinetic_energy": "K 73%"}, {"frequency_cm-1": 131, "symmetry": "Bu (⊥ b)", "relative_intensity": 1, "raman_active": false, "kinetic_energy": "K 64%, O 19%, Se 16%"}, {"frequency_cm-1": 132, "symmetry": "Ag", "relative_intensity": null, "raman_active": true, "kinetic_energy": "K 69%, O 18%"}, {"frequency_cm-1": 132, "symmetry": "Bg", "relative_intensity": null, "raman_active": true, "kinetic_energy": "K 50%, O 34%, Se 16%"}, {"frequency_cm-1": 133, "symmetry": "Au (∥ b)", "relative_intensity": 20, "raman_active": false, "kinetic_energy": "K 56%, O 33%"}, {"frequency_cm-1": 134, "symmetry": "Bg", "relative_intensity": null, "raman_active": true, "kinetic_energy": "K 85%"}, {"frequency_cm-1": 139, "symmetry": "Ag", "relative_intensity": null, "raman_active": true, "kinetic_energy": "K 68%, O 22%"}, {"frequency_cm-1": 144, "symmetry": "Bu (⊥ b)", "relative_intensity": 10, "raman_active": false, "kinetic_energy": "K 49%, O 43%"}, {"frequency_cm-1": 151, "symmetry": "Bg", "relative_intensity": null, "raman_active": true, "kinetic_energy": "K 70%, O 24%"}, {"frequency_cm-1": 159, "symmetry": "Au (∥ b)", "relative_intensity": 1, "raman_active": false, "kinetic_energy": "K 88%"}, {"frequency_cm-1": 167, "symmetry": "Bu (⊥ b)", "relative_intensity": 11, "raman_active": false, "kinetic_energy": "K 64%, O 24%"}, {"frequency_cm-1": 170, "symmetry": "Ag", "relative_intensity": null, "raman_active": true, "kinetic_energy": "K 73%, O 17%"}, {"frequency_cm-1": 170, "symmetry": "Bg", "relative_intensity": null, "raman_active": true, "kinetic_energy": "K 74%, Se 18%"}, {"frequency_cm-1": 182, "symmetry": "Bu (⊥ b)", "relative_intensity": 6, "raman_active": false, "kinetic_energy": "Na 89%"}, {"frequency_cm-1": 182, "symmetry": "Au (∥ b)", "relative_intensity": 13, "raman_active": false, "kinetic_energy": "Na 89%"}, {"frequency_cm-1": 197, "symmetry": "Bu (⊥ b)", "relative_intensity": 10, "raman_active": false, "kinetic_energy": "Na 90%"}, {"frequency_cm-1": 198, "symmetry": "Au (∥ b)", "relative_intensity": 5, "raman_active": false, "kinetic_energy": "Na 90%"}, {"frequency_cm-1": 210, "symmetry": "Bu (⊥ b)", "relative_intensity": 18, "raman_active": false, "kinetic_energy": "Na 81%"}, {"frequency_cm-1": 226, "symmetry": "Au (∥ b)", "relative_intensity": 0, "raman_active": false, "kinetic_energy": "Na 78%"}, {"frequency_cm-1": 322, "symmetry": "Au (∥ b)", "relative_intensity": 0, "raman_active": false, "kinetic_energy": "O 100%", "motion": "bends SeO₄ groups"}, {"frequency_cm-1": 323, "symmetry": "Bu (⊥ b)", "relative_intensity": 0, "raman_active": false, "kinetic_energy": "O 99%", "motion": "bends SeO₄ groups"}, {"frequency_cm-1": 327, "symmetry": "Ag", "relative_intensity": null, "raman_active": true, "kinetic_energy": "O 99%", "motion": "bends SeO₄ groups"}, {"frequency_cm-1": 328, "symmetry": "Bg", "relative_intensity": null, "raman_active": true, "kinetic_energy": "O 98%", "motion": "bends SeO₄ groups"}, {"frequency_cm-1": 330, "symmetry": "Au (∥ b)", "relative_intensity": 0, "raman_active": false, "kinetic_energy": "O 99%", "motion": "bends SeO₄ groups"}, {"frequency_cm-1": 332, "symmetry": "Bu (⊥ b)", "relative_intensity": 0, "raman_active": false, "kinetic_energy": "O 99%", "motion": "bends SeO₄ groups"}, {"frequency_cm-1": 334, "symmetry": "Ag", "relative_intensity": null, "raman_active": true, "kinetic_energy": "O 100%", "motion": "bends SeO₄ groups"}, {"frequency_cm-1": 336, "symmetry": "Bg", "relative_intensity": null, "raman_active": true, "kinetic_energy": "O 100%", "motion": "bends SeO₄ groups"}, {"frequency_cm-1": 396, "symmetry": "Bu (⊥ b)", "relative_intensity": 32, "raman_active": false, "kinetic_energy": "O 73%, Se 26%", "motion": "bends SeO₄ groups"}, {"frequency_cm-1": 398, "symmetry": "Bg", "relative_intensity": null, "raman_active": true, "kinetic_energy": "O 75%, Se 25%", "motion": "bends SeO₄ groups"}, {"frequency_cm-1": 399, "symmetry": "Au (∥ b)", "relative_intensity": 29, "raman_active": false, "kinetic_energy": "O 74%, Se 25%", "motion": "bends SeO₄ groups"}, {"frequency_cm-1": 400, "symmetry": "Bu (⊥ b)", "relative_intensity": 41, "raman_active": false, "kinetic_energy": "O 74%, Se 25%", "motion": "bends SeO₄ groups"}, {"frequency_cm-1": 401, "symmetry": "Ag", "relative_intensity": null, "raman_active": true, "kinetic_energy": "O 75%, Se 25%", "motion": "bends SeO₄ groups"}, {"frequency_cm-1": 404, "symmetry": "Au (∥ b)", "relative_intensity": 6, "raman_active": false, "kinetic_energy": "O 74%, Se 25%", "motion": "bends SeO₄ groups"}, {"frequency_cm-1": 405, "symmetry": "Ag", "relative_intensity": null, "raman_active": true, "kinetic_energy": "O 76%, Se 24%", "motion": "bends SeO₄ groups"}, {"frequency_cm-1": 407, "symmetry": "Bu (⊥ b)", "relative_intensity": 3, "raman_active": false, "kinetic_energy": "O 75%, Se 24%", "motion": "bends SeO₄ groups"}, {"frequency_cm-1": 408, "symmetry": "Bg", "relative_intensity": null, "raman_active": true, "kinetic_energy": "O 77%, Se 23%", "motion": "bends SeO₄ groups"}, {"frequency_cm-1": 427, "symmetry": "Bg", "relative_intensity": null, "raman_active": true, "kinetic_energy": "O 83%, Se 17%", "motion": "bends SeO₄ groups"}, {"frequency_cm-1": 431, "symmetry": "Ag", "relative_intensity": null, "raman_active": true, "kinetic_energy": "O 80%, Se 19%", "motion": "bends SeO₄ groups"}, {"frequency_cm-1": 436, "symmetry": "Au (∥ b)", "relative_intensity": 0, "raman_active": false, "kinetic_energy": "O 82%, Se 16%", "motion": "bends SeO₄ groups"}, {"frequency_cm-1": 846, "symmetry": "Bg", "relative_intensity": null, "raman_active": true, "kinetic_energy": "O 80%, Se 20%", "motion": "stretches Se–O antisymmetrically"}, {"frequency_cm-1": 846, "symmetry": "Ag", "relative_intensity": null, "raman_active": true, "kinetic_energy": "O 80%, Se 20%", "motion": "stretches Se–O antisymmetrically"}, {"frequency_cm-1": 846, "symmetry": "Bu (⊥ b)", "relative_intensity": 24, "raman_active": false, "kinetic_energy": "O 96%", "motion": "stretches Se–O"}, {"frequency_cm-1": 850, "symmetry": "Bg", "relative_intensity": null, "raman_active": true, "kinetic_energy": "O 97%", "motion": "stretches Se–O"}, {"frequency_cm-1": 851, "symmetry": "Au (∥ b)", "relative_intensity": 4, "raman_active": false, "kinetic_energy": "O 98%", "motion": "stretches Se–O symmetrically"}, {"frequency_cm-1": 851, "symmetry": "Ag", "relative_intensity": null, "raman_active": true, "kinetic_energy": "O 97%", "motion": "stretches Se–O"}, {"frequency_cm-1": 853, "symmetry": "Bu (⊥ b)", "relative_intensity": 56, "raman_active": false, "kinetic_energy": "O 81%, Se 19%", "motion": "stretches Se–O antisymmetrically"}, {"frequency_cm-1": 853, "symmetry": "Au (∥ b)", "relative_intensity": 50, "raman_active": false, "kinetic_energy": "O 80%, Se 20%", "motion": "stretches Se–O antisymmetrically"}, {"frequency_cm-1": 855, "symmetry": "Bg", "relative_intensity": null, "raman_active": true, "kinetic_energy": "O 81%, Se 19%", "motion": "stretches Se–O antisymmetrically"}, {"frequency_cm-1": 855, "symmetry": "Ag", "relative_intensity": null, "raman_active": true, "kinetic_energy": "O 81%, Se 19%", "motion": "stretches Se–O antisymmetrically"}, {"frequency_cm-1": 860, "symmetry": "Bu (⊥ b)", "relative_intensity": 70, "raman_active": false, "kinetic_energy": "O 79%, Se 21%", "motion": "stretches Se–O antisymmetrically"}, {"frequency_cm-1": 863, "symmetry": "Au (∥ b)", "relative_intensity": 68, "raman_active": false, "kinetic_energy": "O 80%, Se 20%", "motion": "stretches Se–O antisymmetrically"}, {"frequency_cm-1": 912, "symmetry": "Bu (⊥ b)", "relative_intensity": 100, "raman_active": false, "kinetic_energy": "O 81%, Se 19%", "motion": "stretches Se–O antisymmetrically"}, {"frequency_cm-1": 921, "symmetry": "Ag", "relative_intensity": null, "raman_active": true, "kinetic_energy": "O 78%, Se 22%", "motion": "stretches Se–O antisymmetrically"}, {"frequency_cm-1": 922, "symmetry": "Au (∥ b)", "relative_intensity": 3, "raman_active": false, "kinetic_energy": "O 78%, Se 22%", "motion": "stretches Se–O antisymmetrically"}, {"frequency_cm-1": 952, "symmetry": "Bg", "relative_intensity": null, "raman_active": true, "kinetic_energy": "O 79%, Se 21%", "motion": "stretches Se–O antisymmetrically"}]}, "structure": {"cell": {"a": 10.098, "b": 5.859, "c": 15.001, "beta": 89.83}, "sites": [["K", "4e", 0, 0.0499, 0.25], ["K", "8f", 0.1714, 0.4793, 0.587], ["Na", "4a", 0, 0, 0], ["Se", "8f", 0.1633, 0.4853, 0.8636], ["O", "8f", 0.0837, 0.2452, 0.8845], ["O", "8f", 0.0853, 0.3046, 0.4158], ["O", "8f", 0.1708, 0.4567, 0.2574], ["O", "8f", 0.1865, 0.0327, 0.0933]], "relaxed_in": "r²SCAN", "starting_structure": "a measured one from the Crystallography Open Database"}, "ground_state": {"method": "r²SCAN", "program": "dft", "energy_above_hull_meV_per_atom": 0, "magnetic_order": "none"}, "notes_on_the_results": {"notes": ["The Born charges, as means over directions and each element's atoms, are 1.18 for K, 1.28 for Na, 3.02 for Se and −1.36 for O. A line's dipole needn't follow from the mean Born charges, since their principal values run from −2.01 to −0.91 for O."]}, "run_times": {"this_property": ["r²SCAN DFPT Γ-point phonons, permittivity and Born charges with their ground state (28 atoms, 24 k-points, further k-points of its own for the field's response): 1.9 min on 16 vCPUs (Intel Xeon)."]}}